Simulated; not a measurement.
{"property": "binding energies and charge levels of a defect pair", "host": "bixbyite In₂O₃", "formula": "In2O3", "space_group": "Ia-3", "defect": "F on a site of O next to Si on a site of In", "symbol": "F_O–Si_In", "method": "The defects' values and the gaps are calculated by DFT, and not measured. The main ones are the hybrid HSE06's, with PBE0's and r²SCAN's beside them where those were obtained. The program is the DFT code, a plane-wave PAW code, at 420 eV, with one mean-value k-point in each supercell. In every functional the cell is held at r²SCAN's lattice, and the host's sites and the distances between them are r²SCAN's. At each charge r²SCAN relaxed many starts in the small cell (sites, bonds made or broken, spins and random moves), and the best of those in the main cell. HSE06 then relaxed the best few at the charges that might be stable, with further starts where a carrier might settle on one atom. PBE0, whose gap is wider, relaxed HSE06's lowest states again. Charged cells have Kumagai and Oba's correction (Phys. Rev. B 89, 195205), by our own code, with the static permittivity. Band edges are the perfect crystal's in the same functional, a hybrid's from a coarse mesh plus r²SCAN's change to a fine one, and they aren't shifted to the measured gap. As a check of the size, r²SCAN's lowest structures were relaxed again in the large cell. There is no spin–orbit coupling, dispersion term or vibrational energy. Each run's spin is collinear and fixed. Open shells with no net spin were tried only on dangling bonds in a covalent crystal, or where some moments had turned over by themselves. Holes on separate anions were mostly tried only with parallel spins, so their net spin is undecided.", "known_error": "Against 60 measured levels of pairs, most of them in Si and none a deep one in an oxide, this method's HSE06 missed by 0.09 eV on average and by at most 0.42, so close levels or spins may be in the wrong order, and 14 of the 60 came out metastable or at or beyond a band's edge. Against 18 measured binding energies HSE06 missed by 0.21 eV on average and by at most 0.74, nearly always binding too strongly. Other functionals' values weren't checked against measurements. Levels in wide-gap oxides and nitrides are probably less sure, since they move with the share of exact exchange. The large cell moved about 95% of r²SCAN's levels and bindings by 0.09 eV or less, though it tends to move a layered host's further. Searching 61 defects again, with three times the random moves, found a lower state in HSE06 for 5 of them, by 0.2 to 0.5 eV, and at 7 of 183 stable charges.", "definitions": "The two parts are nearest neighbours of their kinds of site, and an interstitial lies beside its partner or on an atom beside it. A binding energy is the separate parts' energy less the pair's, so it's positive where they attract. At a fixed charge the parts share it in the cheapest way that their counted states allow, which may leave a hole (h⁺) or an electron (e⁻) to the crystal. At a given Fermi level each has its own stable charge, and electrons come and go at that level. A neutral defect is the lowest of its neutral state and its charged ones with their carriers given to the crystal, at the band's edge or self-trapped. Each charge has the lowest sites, shape and spin that were found for it, so a level may join states on unlike sites. Levels are thermodynamic. Stable charges, structures and unlabelled values are HSE06's. A level at or just beyond an edge is of a localised state, and may lie inside the real gap, above all where HSE06's is too narrow. Another functional's values are for the same charges, from its own valence band, and may lie outside its own gap. They're left out where no such state was obtained in it, or its lowest isn't counted. A state isn't counted if a carrier has over 30% of its weight spread on the far half of the atoms, so shallow, hydrogen-like levels are missing, and such a donor or acceptor shows as charged across the gap. Nor is one in which the host breaks down at an extreme charge, by joining its anions with more holes than the parts bring or by further atoms leaving their sites, though most that have a milder charge's shape do count, as do most pairs with v_O at +2. Such states weren't searched in full. A state's energy is its cell's less the perfect cell's, with its electrons exchanged at the valence band's top and no reservoir for its atoms. Its nearest atoms are in Å from its middle. An atom's moment is the spin in its share of the cell, which can be a neighbour's dangling bond's. A small v is a vacancy.", "band_gap_eV": {"HSE06": 2.6, "PBE0": 3.3, "r2SCAN": 1.66}, "binding_energies": {"at_fixed_charge": [{"reaction": "F_O(+1) + Si_In(+1) → F_O–Si_In(+2)", "binding_eV": {"HSE06": 0.2, "PBE0": 0.21, "r2SCAN": 0.13, "r2SCAN_in_the_large_cell": 0.09}}], "by_fermi_level_in_HSE06": [{"fermi_level": "the host's own trapped hole's", "reaction": "F_O(+1) + Si_In(+1) → F_O–Si_In(+2)", "binding_eV": {"HSE06": 0.2}}, {"fermi_level": "mid-gap", "reaction": "F_O(+1) + Si_In(+1) → F_O–Si_In(+2)", "binding_eV": {"HSE06": 0.2}}, {"fermi_level": "the conduction band's bottom", "reaction": "F_O(+1) + Si_In(+1) → F_O–Si_In(+2)", "binding_eV": {"HSE06": 0.2}}], "between_neutral_defects_in_HSE06": {"binding_eV": {"HSE06": 0.2}, "with_their_carriers_in_the_crystal": ["F_O–Si_In(+2)", "F_O(+1)", "Si_In(+1)"]}, "further_apart_in_r2SCAN": {"charge": 2, "about": "Some pairings beyond nearest neighbours, on the nearest pair's kinds of site, each relaxed once at its spin, with no search. A negative energy means that it's bound more strongly.", "pairings": [{"sites_apart_Å": 3.83, "energy_above_the_nearest_pair_eV": {"r2SCAN": 0.64}}, {"sites_apart_Å": 4.03, "energy_above_the_nearest_pair_eV": {"r2SCAN": 0.68}}, {"sites_apart_Å": 4.28, "energy_above_the_nearest_pair_eV": {"r2SCAN": 0.58}}, {"sites_apart_Å": 4.3, "energy_above_the_nearest_pair_eV": {"r2SCAN": 0.57}}, {"sites_apart_Å": 4.31, "energy_above_the_nearest_pair_eV": {"r2SCAN": 0.59}}, {"sites_apart_Å": 4.34, "energy_above_the_nearest_pair_eV": {"r2SCAN": 0.86}}, {"sites_apart_Å": 4.78, "energy_above_the_nearest_pair_eV": {"r2SCAN": 0.63}}, {"sites_apart_Å": 4.98, "energy_above_the_nearest_pair_eV": {"r2SCAN": 0.31}}]}}, "stable_charges_in_HSE06": [2], "charge_transition_levels": [], "parts_alone": {"F_O": {"stable_charges_in_HSE06": [1], "charge_transition_levels": []}, "Si_In": {"stable_charges_in_HSE06": [1], "charge_transition_levels": []}}, "states": [{"method": "HSE06", "charge": 2, "stable_for_fermi_levels_eV": [0.0, 2.6], "net_spin_μB": 0, "structure": "One Si lies on a 6-fold site of In, with 4 O at 1.67 to 1.69 Å. One F lies 0.45 Å from a 4-fold site of O, with 3 In at 2.16 to 2.23 Å and 4 O at 2.63 to 2.78 Å. Those two atoms are 2.80 Å apart.", "energy_eV": {"HSE06": 4716.559}, "of_which_Kumagai_Oba_correction_eV": 0.355, "nearest_atoms": ["Si -0.72 -0.84 0.86", "F 0.72 0.84 -0.86", "O -1.65 -1.91 1.74", "O -1.73 -0.02 -0.21", "O 0.41 0.01 1.78", "O 0.28 -1.87 -0.05", "In -1.11 1.66 -1.66", "In 1.82 1.62 0.91", "In 1.90 -0.98 -1.36", "O 0.42 2.61 -2.78", "O 3.17 0.26 -0.06", "O -2.11 0.76 2.46", "O 2.79 0.20 -2.85", "O 2.75 3.03 -0.44"], "next_state_found": {"method": "HSE06", "higher_by_eV": {"HSE06": 0.21}, "net_spin_μB": 0, "structure": "One F lies 0.43 Å from a 4-fold site of O, with 3 In at 2.15 to 2.28 Å and 3 O at 2.70 to 2.78 Å. One Si lies 0.53 Å from a 6-fold site of In, with 4 O at 1.65 to 1.70 Å. Those two atoms are 3.07 Å apart."}}], "search": {"charges_tried": [0, 1, 2], "r2SCAN_relaxations_in_the_small_cell": 154, "r2SCAN_relaxations_in_the_main_cell": 8, "HSE06_relaxations": 4}, "host_crystal": {"lattice": "relaxed in r²SCAN", "primitive_cell_Å": ["5.0785 5.0785 5.0785", "5.0785 -5.0785 -5.0785", "-5.0785 5.0785 -5.0785"], "atoms_Å": ["In 0.0000 0.0000 0.0000", "In 0.0000 5.0785 0.0000", "In 0.0000 0.0000 -5.0785", "In 5.0785 0.0000 0.0000", "In -2.1945 5.0785 -2.5393", "In 7.2731 0.0000 -2.5393", "In 2.1945 0.0000 -2.5393", "In 2.8840 5.0785 -2.5393", "In 2.5393 2.8840 0.0000", "In 2.5393 2.1945 -5.0785", "In 7.6178 2.1945 0.0000", "In -2.5393 2.8840 -5.0785", "In 0.0000 2.5393 -7.2731", "In 5.0785 2.5393 2.1945", "In 5.0785 2.5393 -2.8840", "In 0.0000 2.5393 -2.1945", "O 0.9685 1.4232 -3.7361", "O 4.1100 3.6553 -1.3424", "O -0.9685 3.6553 -3.7361", "O 6.0471 1.4232 -1.3424", "O 0.9685 8.7339 -1.3424", "O 4.1100 -3.6553 -3.7361", "O -0.9685 6.5017 -1.3424", "O 6.0471 -1.4232 -3.7361", "O 1.3424 6.0471 -3.6553", "O 3.7361 -0.9685 -1.4232", "O 1.3424 4.1100 -1.4232", "O 3.7361 0.9685 -3.6553", "O 3.7361 6.0471 3.6553", "O 1.3424 -0.9685 -8.7339", "O 3.7361 4.1100 1.4232", "O 1.3424 0.9685 -6.5017", "O 1.4232 6.4210 0.9685", "O 3.6553 -1.3424 -6.0471", "O 3.6553 6.4210 -0.9685", "O 1.4232 -1.3424 -4.1100", "O 3.6553 3.7361 -4.1100", "O 1.4232 1.3424 -0.9685", "O 1.4232 3.7361 -6.0471", "O 3.6553 1.3424 0.9685"], "static_permittivity_in_r2SCAN_xx_yy_zz": [10.5, 10.5, 10.5], "supercells": {"small": {"atoms": 80, "nearest_image_Å": 10.2}, "main": {"atoms": 160, "nearest_image_Å": 14.4, "matrix": [[-1, 1, 0], [-1, -1, -2], [-1, -2, -1]], "k_point": [-0.02, 0.52, -0.25]}, "large": {"atoms": 320, "nearest_image_Å": 17.6}}}, "notes_on_the_results": {"notes_with_values_in_HSE06_unless_they_name_another_method": ["In HSE06 the host traps a hole by itself, 0.11 eV from the band's edge, so a further one that a defect holds no more than 0.05 eV deeper isn't counted."]}, "run_times": ["search of many r²SCAN relaxations, four at a time, in the small cell, 7 runs (80 atoms): 469 to 1,205 s each on 16 vCPUs (AMD EPYC).", "r²SCAN relaxation, in the main cell, 17 runs: 64 to 199 s each on 8 vCPUs (AMD EPYC, Intel Xeon).", "HSE06 band edges, in the primitive cell (40 atoms): 15 s on 32 vCPUs (AMD EPYC).", "r²SCAN band edges, in the primitive cell, 2 runs (40 atoms): 7 to 12 s each on 32 vCPUs (AMD EPYC).", "HSE06 relaxation, in the main cell, 5 runs: 6 to 8 s each on one H100.", "r²SCAN relaxation, in the large cell: 54 s on 32 vCPUs (AMD EPYC).", "r²SCAN relaxation, in the large cell: 6 s on one H100.", "PBE0 relaxation, in the main cell, 2 runs: 7 s each on one H100.", "PBE0 band edges, in the primitive cell (40 atoms): 12 s on 32 vCPUs (AMD EPYC)."]}